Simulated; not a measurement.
{"formula": "K2PdF5", "space_group": "P4/mmm", "property": "refractive index and optical absorption", "method": {"name": "r²SCAN by independent particles, moved to HSE06's gap, without excitons, local fields, phonons or spin–orbit coupling", "program": "dft", "known_error": "We have no test on magnets, and in our tests on 54 other crystals with direct gaps over 1.2 eV, it missed the refractive index measured below the gap by 3% on average."}, "notes": ["The onsets share the error of HSE06's gap. In our one test on a magnet of a 4d or 5d metal HSE06's gap was about 2 eV wider than the measured one, and in 44 magnetic insulators of 3d metals it missed by 0.7 eV on average.", "The remaining notes are on the crystal's structure and ground state.", "r²SCAN can choose the wrong magnetic order, or give one to a crystal that really has none."], "caution": "Some of these results are doubtful; see the notes after them.", "structure": {"cell": {"a": 5.817, "c": 4.176}, "sites": [["K", "2e", 0, 0.5, 0.5], ["Pd", "1a", 0, 0, 0], ["F", "1b", 0, 0, 0.5], ["F", "4j", 0.2379, 0.2379, 0]], "relaxed_in": "r²SCAN", "starting_structure": "a calculated one from the Alexandria database"}, "values": {"refractive_index_at_long_wavelengths": 1.79, "electronic_permittivity": 3.35, "refractive_index_at_589_nm": 2.02, "refractive_index_at_589_nm_by_polarisation": {"across c": 1.56, "along c": 2.95}, "birefringence_at_long_wavelengths": 0.773, "birefringence_at_589_nm": 1.392, "abbe_number": 2.7, "onset_of_direct_absorption_at_1_per_μm_eV": 2.82, "onset_above_band_gap_eV": 0.01, "onset_of_direct_absorption_at_10_per_μm_eV": 2.84, "direct_absorption_at_589_nm_per_μm": 0, "efficiency_of_an_ideal_solar_cell_0.5_μm_thick_by_direct_absorption_percent": 6.8}, "ground_state": {"method": "r²SCAN", "program": "dft", "energy_above_hull_meV_per_atom": 27, "magnetic_order": "antiferromagnetic"}, "notes_on_the_results": {"notes": ["Every transition is moved up by 1.70 eV, which makes the least direct gap 2.82 eV, as in HSE06. That is also its band gap, to within 0.02 eV.", "The transition across r²SCAN's least direct gap is forbidden or nearly so: its Kane energy 2|p|²/m is under 0.01 eV. The first transition at that point whose mean Kane energy is 1 eV or more lies 0.05 eV higher. But absorption is strong just above that gap, so the transition across the least direct gap doesn't describe the edge.", "Some polarisation reaches 1 per μm at 2.82 eV, and each has done so by 6.13 eV. But they don't all reach it at once until 6.71 eV. By axis, it is first reached at 6.08 eV across c and 2.82 eV along c.", "Up to 10 eV, the mean ε₂, smoothed by 0.1 eV, has peaks of 13 at 2.9 eV, 3.3 at 7.6 eV and 0.28 at 9.1 eV.", "The mean indices, the absorption, its onsets and the efficiency are from n and k averaged over the three principal polarisations, whose permittivities are the eigenvalues of the complex tensor. The electronic permittivity is the mean of those eigenvalues in the static limit, and so needn't be the mean index squared.", "Sunlight (AM1.5G) offers 3.1 mA/cm² above the band gap of 2.80 eV, of which a film 500 nm thick on a mirror, with no reflection at its front, absorbs 3.0. With only the radiative loss of a perfect absorber with that gap, a film's efficiency would be 6.8%. That is as uncertain as the absorption near the edge.", "At photon energies where a polarisation has a negative ε₁ and an ε₂ under 0.05, it reflects light and hardly absorbs it, so its k counts as zero in the absorption, the onsets and the efficiency.", "The shift exceeds the gap that it corrects, so the strength of the absorption near the edge is uncertain. Where that absorption is strong, the index is uncertain too, even at long wavelengths. In a magnet one shift for all transitions is crude, and those within an ion's own shell, which colour many such crystals, are missing.", "The remaining notes are on the crystal's structure and ground state.", "Without a U, the gap in r²SCAN of a compound with moments on an open d shell can be several times too narrow."]}, "run_times": {"this_property": ["HSE06 single point with band energies (16 atoms, 36 k-points, bands at 8 k-points, spin-polarised): 35 s on 16 vCPUs (AMD EPYC).", "r²SCAN single point with independent-particle optics (16 atoms, 160 k-points, 80-point k-mesh for the optics, 138 bands, k·p interpolation between the k-points, spin-polarised): 68 s on 16 vCPUs (Intel Xeon).", "r²SCAN single point with independent-particle optics (16 atoms, 160 k-points, 1 k-point for the optics, 32 empty bands, spin-polarised): 13 s on 16 vCPUs (AMD EPYC).", "Together these used 31 vCPU-minutes."]}}